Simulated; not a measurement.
{"formula": "Y2AgAuO4", "space_group": "P-6m2", "property": "large polarons", "method": {"name": "r²SCAN, by Fröhlich's model and Feynman's solution of it, from the band masses, the Born charges and the vibrations at Γ", "program": "dft", "known_error": "In our tests on six simple semiconductors and halides, the electrons' coupling lay within 20% of the value that follows from measurements in five (listed by Devreese, arXiv:cond-mat/0004497) and was half of it in CuCl (whose measured phonon we took from memory), and holes, edges of d or f bands and compounds of Pb, Bi or Po weren't tested."}, "notes": ["Spin–orbit coupling is left out. Where an edge is made of the levels of Au, other than s levels, it can change that carrier's mass severalfold, and the other values change with the mass.", "Masses are in electron masses, at the polar phonons' energy from each band edge, and α is the Fröhlich coupling. The model leaves out short-range forces, which can trap a carrier whatever its α.", "The remaining notes are on the crystal's structure and ground state.", "r²SCAN puts Cu's and Ag's filled d levels too high, so such a compound's gap is typically 0.8 to 1.5 eV too narrow, and can close.", "With spin–orbit coupling a gap in r²SCAN is usually too narrow, so it needn't be nearer the real one than the gap without."], "structure": {"cell": {"a": 3.529, "c": 12.233}, "sites": [["Ag", "1a", 0, 0, 0], ["Y", "2h", "1/3", "2/3", 0.2528], ["Au", "1f", "2/3", "1/3", 0.5], ["O", "2g", 0, 0, 0.1682], ["O", "2i", "2/3", "1/3", 0.3348]], "relaxed_in": "r²SCAN", "starting_structure": "a calculated one from the Open Quantum Materials Database"}, "values": {"electron_frohlich_coupling": 1.67, "electron_polaron_binding_meV": 92, "electron_polaron_mass_m_e": 1.2, "hole_frohlich_coupling": null, "hole_polaron_binding_meV": null, "hole_polaron_mass_m_e": null, "mean_longitudinal_polar_phonon_meV": 55}, "ground_state": {"method": "r²SCAN", "program": "dft", "energy_above_hull_meV_per_atom": 51, "magnetic_order": "none"}, "notes_on_the_results": {"notes": ["ε∞ is 4.87 and ε₀ is 10.5, and 1/ε∞ − 1/ε₀, as a mean over directions, is 0.109. The longitudinal polar modes that screen most lie between 42 and 78 meV.", "Electrons, at Γ: the conductivity mass is 0.83, and α uses ⟨√m⟩² = 0.88. Summed over the polar modes, α is 1.67, and with a mean phonon of 54 meV the length √(ħ/2mω) is 9.0 Å. The polaron is bound by 92.3 meV, and its mass is 1.2.", "Holes, at L: the conductivity mass is 0.92, and α uses ⟨√m⟩² = 2.2. Summed over the polar modes, α is 2.62, and with a mean phonon of 55 meV the length √(ħ/2mω) is 5.5 Å. The polaron is bound by 151 meV, and its mass is 5.6. With the band's anisotropy, the coupling is taken to add to the polaron's mass as α = 5.80 would in a round band. By direction and band, the masses run from about 0.27 to 30 or more, so one mass stands for them only roughly. The polaron's mass is unsure, since at so strong a coupling it rises steeply with any error in α, and the carrier may trap itself. None of these numbers for the holes counts as a value, since in r²SCAN another valley at H, or a flat stretch of the band, lies within 0.05 eV of their edge, and the model leaves that out."]}, "run_times": {"this_property": ["r²SCAN DFPT Γ-point phonons, permittivity and Born charges with their ground state (8 atoms, 98 k-points, further k-points of its own for the field's response): 72 s on 4 vCPUs (Intel Xeon).", "r²SCAN single point with band energies, 5 runs (8 atoms, 98 k-points): from 10 s (bands at 3 k-points) to 17 s (bands at 49 k-points) on 4 vCPUs (Intel Xeon), summing to 66 s.", "Together these used 9.2 vCPU-minutes."]}}